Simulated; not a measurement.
{"formula": "La4RuZn2", "space_group": "C2/m", "property": "optical response and colour of a metal", "method": {"name": "r²SCAN", "program": "dft", "known_error": "In our tests on 21 metals, its reflectance near 633 nm missed the measured one by 4 percentage points in the median, but by 19 to 28 in copper, TiN and AuAl₂, and in an earlier test by 38 in VN."}, "notes": ["The spectrum is that of independent particles, without local fields or spin–orbit coupling. The free electrons' damping isn't calculated, but taken as 0.1 eV. The transitions between bands are smeared by 0.1 eV, and their lifetimes, which would smooth peaks and dips, are left out.", "A reflectance is a flat surface's at normal incidence, and the colour is that of its mirror reflection in daylight. They and ε are means over polarisations. The film is free-standing and has that mean ε, and the sunlight is AM1.5G. The sphere is far smaller than the wavelength, and a value for a range is a mean over photon energy.", "r²SCAN misplaces the f levels of La, so the transitions from or to them are unreliable.", "The lowest plasmon is taken as the first energy at which ε₁ rises through zero with an ε₂ under 2, or under 5 if that zero is sharp. The strongest peak of energy loss can lie far higher. Over 8 eV ε₁ often grazes zero, so the plasmon can be many eV wide, and another zero could have counted. Its energy hasn't been tested against measurement."], "values": {"unscreened_plasma_energy_of_free_electrons_eV": 2.89, "least_unscreened_plasma_energy_over_polarisations_eV": 2.74, "polarisation_of_plasmon_and_onset": "none, as they are those of the mean ε", "lowest_plasmon_eV": 11.22, "interband_onset_eV": null, "reflectance_percent": {"450 nm": 56, "550 nm": 56, "633 nm": 59, "650 nm": 59}, "permittivity_at_633_nm": {"ε1": -5.7, "ε2": 19}, "interband_ε2": {"0.5 eV": 85, "0.75 eV": 59, "1 eV": 44, "1.25 eV": 32, "1.5 eV": 26, "2 eV": 18, "3 eV": 12, "5 eV": 5.9}, "plasmonic_quality_−ε1/ε2_at_633_nm": 0.3, "colour_CIELAB": {"L*": 80, "a*": 1, "b*": 1, "C*": 1}, "sunlight_absorbed_by_an_opaque_piece_percent": 38, "daylight_through_a_10_nm_film_percent": 25, "width_of_hyperbolic_range_eV": 0.0, "absorption_of_a_small_sphere_in_water_um2_per_um3": {"400 to 700 nm": 17, "700 to 1350 nm": 5.0}, "mean_interband_ε2_from_800_to_2500_nm": 46}, "structure": {"cell": {"a": 11.04, "b": 4.861, "c": 8.662, "beta": 122.63}, "sites": [["La", "4i", 0.0802, 0, 0.353], ["La", "4i", 0.3205, 0, 0.9338], ["Ru", "2a", 0, 0, 0], ["Zn", "4i", 0.3733, 0, 0.3418]], "relaxed_in": "r²SCAN", "starting_structure": "a calculated one from the Alexandria database"}, "ground_state": {"method": "r²SCAN", "program": "dft", "energy_above_hull_meV_per_atom": 50, "magnetic_order": "none"}, "notes_on_the_results": {"notes": ["The free electrons' plasma energy is 2.89 eV (3.0 at 55° from c, 2.9 along b and 2.7 at 22° from a). With the transitions between bands, the lowest plasmon lies at 11.22 eV, where the mean ε₁ rises through zero and ε₂, with the free electrons' part, is 0.59.", "The mean ε₂ of the transitions between bands is already over 1 at 0.3 eV, the lowest energy that is looked at, so no onset is given. A clear window, in which it stays under 1 just above the plasmon, is looked for only where the plasmon lies under 5 eV.", "At 633 nm, depending on the polarisation, the reflectance runs from 55 to 65%, a contrast of 10 points.", "The absorption of a small sphere of it in water has no strong, clear peak between 0.5 and 5 eV, but rises to 94 μm² per μm³ by 5 eV. The sphere's plasmon needs ε₁ near −3.5 and a small ε₂."]}, "run_times": {"this_property": ["r²SCAN single point with independent-particle optics (7 atoms, 324 k-points, 150 bands, k·p interpolation between the k-points): 2.9 min on 4 vCPUs (AMD EPYC)."]}}